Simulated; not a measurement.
{"series": "Al(acac)I2* → AlI2* + acac* (acac is acetylacetonate, C5H7O2), on the clean faces of conductors", "what_changes": "the face", "about": "These values are gathered from the members' own records, and the series may have further members that aren't given here. A pair of members is compared in the methods that have both. The methods disagree on it if two put it in opposite orders, each by more than any stated margin, and it's otherwise too close to tell if one is within that margin. Signs are counted likewise. A percentage is null where the mean size is within the margin. Agreement between methods doesn't show that they're right.", "quantities": [{"quantity": "the reaction's energy, in eV"}, {"quantity": "the barrier, as the rise from the reactants to the highest of them, the top and the products, in eV", "methods_and_checks": ["Plane-wave PAW DFT. rev-vdW-DF2 made the structures and vibrations, from starts that learned potentials proposed, and r²SCAN+rVV10, optB88-vdW and RPBE are single points on those structures. optB88-vdW is close kin to rev-vdW-DF2, so their agreement shows little, and RPBE has no dispersion, so it binds large fragments too weakly. A star marks what is adsorbed. Each fragment is alone in its cell on a clean face, where a film that grows is crowded and rough. Energies are electronic, with no zero-point energy unless they say so. Against 15 barriers of small molecules on Ru, Rh, Ir and NiAl, derived from measurements (three are those of functionals that match molecular beams, one of them RPBE), the mean absolute error was 0.41 eV (46% of the mean size) in rev-vdW-DF2, 0.50 (55%) in r²SCAN+rVV10, 0.35 (39%) in optB88-vdW and 0.16 (18%) in RPBE. On average rev-vdW-DF2 put the 7 from the gas 0.56 eV (77%) too low, the 5 splittings on the surface 0.29 eV (31%) too low and the 3 recombinations 0.28 eV (22%) too high. In rev-vdW-DF2, 29 differences between them of over 0.2 eV (0.87 on average) were 58% off, and 86% had the right sign. So rev-vdW-DF2 missed our pass mark (0.2 eV and 25%, with differences under 50% off and 85% right in sign). RPBE met it. Trends between faces are barely tested. No measured case had a halogen, a precursor or a large ligand, or was on Mo or a silicide. In all 26 whole reactions that were checked against tabulated enthalpies (of metal halides, carbonyls and RuO₄), all four methods put the way from the gaseous precursor to the film too far uphill, by a mean 1.6 to 1.9 eV a molecule (47% to 57% of the mean size). Their spread doesn't show this error, and how it's shared among the steps is unknown."], "members": [{"member": "Al₃Sc(111)", "rev-vdW-DF2": 0.7, "r²SCAN+rVV10": 0.85, "optB88-vdW": 0.74, "RPBE": 0.51}, {"member": "CoAl(110)", "note": "AlI2* is 0.52 eV higher in rev-vdW-DF2 in the lowest pose found with no bond past the usual limit. The top had the program's warning on its electronic state: unconfirmed nonmagnetic state. ", "rev-vdW-DF2": 1.57, "r²SCAN+rVV10": 1.62, "optB88-vdW": 1.55, "RPBE": 2.39}, {"member": "IrAl(110)", "rev-vdW-DF2": 1.01, "r²SCAN+rVV10": 1.15, "optB88-vdW": 0.96, "RPBE": 1.01}, {"member": "NiAl(100)", "note": "On the lowest proposed path DFT couldn't converge this step's saddle, so the barrier is only an estimate, which may be too high or too low. ", "rev-vdW-DF2": 0.81, "r²SCAN+rVV10": 1.19, "optB88-vdW": 0.8, "RPBE": 0.95}, {"member": "NiAl(110)", "rev-vdW-DF2": 0.94, "r²SCAN+rVV10": 1.01, "optB88-vdW": 0.92, "RPBE": 0.84}, {"member": "Ni₂Al₃(10-11)", "rev-vdW-DF2": 0.66, "r²SCAN+rVV10": 0.85, "optB88-vdW": 0.65, "RPBE": 0.61}, {"member": "η₂-CuAl(001)", "rev-vdW-DF2": 0.81, "r²SCAN+rVV10": 0.92, "optB88-vdW": 0.84, "RPBE": 0.31}, {"member": "θ-CuAl₂(001)", "note": "The reactants are still whole on both sides of this saddle, so it only changes how they're bound. acac* moves an atom of the slab by 0.8 Å, so it doesn't simply lie on the face as that was cut.", "rev-vdW-DF2": 0.98, "r²SCAN+rVV10": 0.93, "optB88-vdW": 1.03, "RPBE": 1.06}, {"member": "θ-CuAl₂(101)", "note": "On the lowest proposed path DFT couldn't converge this step's saddle, so the barrier is only an estimate, which may be too high or too low. The minimum just after the top lies 0.26 eV below the products apart, so the way back from there is that much higher.", "rev-vdW-DF2": 0.19, "r²SCAN+rVV10": 0.14, "optB88-vdW": 0.21, "RPBE": 0.0}]}]}